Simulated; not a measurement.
{"formula": "Ba2MgB6O12", "space_group": "R-3", "property": "point defect", "of": {"defect": "Al on Mg's site"}, "method": {"name": "r²SCAN supercell at one k-point, searched from several starting structures in PBEsol, corrected for its size, and set against HSE06's band edges", "program": "VASP 6.6.1, with our DFT code for the band edges and the permittivity, and pydefect 0.10.1 for the correction"}, "notes": ["Charges from +1 to −3 were calculated, in a supercell of 84 atoms whose images lie 9.9 Å apart. There, at one mean-value k-point, away from Γ, VASP relaxed 17 defect structures with PBEsol, and then, with r²SCAN, the best at each charge that the defect held. A relaxation stops, often at its first step in the second functional, once it is predicted to gain under 4 meV more in the first or 8 meV in the second, and that gain is counted. One that runs out of steps may have up to 50 meV left. The size correction (after Kumagai and Oba) uses a static permittivity of 6.5 to 7.8 by axis.", "This Al has its usual valence at a charge of +1, so at −2 the last electrons may be trapped on the host's atoms beside it. Only the nearest neighbours are listed, so longer bonds may be left out.", "The remaining notes are on the crystal's structure and ground state.", "The gap in r²SCAN is typically 20 to 30% too narrow, by our tests."], "caution": "Some of these results are doubtful; see the notes after them.", "values": {"stable_charges": null, "transition_levels": null, "formation_energy_with_fermi_level_at_valence_band_top_eV": null, "formation_energy_with_fermi_level_in_mid_gap_eV": null}, "structure": {"cell": {"a": 7.079, "c": 16.611}, "sites": [["Ba", "6c", 0, 0, 0.2114], ["Mg", "3a", 0, 0, 0], ["B", "18f", 0.0563, 0.2245, 0.5885], ["O", "18f", 0.005, 0.7674, 0.0794], ["O", "18f", 0.0534, 0.2153, 0.4113]], "relaxed_in": "r²SCAN", "starting_structure": "a measured one from the Crystallography Open Database"}, "ground_state": {"method": "r²SCAN", "program": "our DFT code", "energy_above_hull_meV_per_atom": 0, "magnetic_order": "none"}, "notes_on_the_results": {"notes": ["The band edges are HSE06's, by our DFT code, 7.2 eV apart. Aligned by the mean electrostatic potential, HSE06's valence-band top lies 0.86 eV below r²SCAN's, and its conduction-band bottom 0.26 eV above r²SCAN's, whose gap is 6.08 eV with the supercell's settings. Unless it is said below, a deep level stays put while those edges move, so its depth changes by that edge's shift.", "The defect's levels aren't settled, since at a charge of −3 the whole cell rearranged. Started from the same rearrangement, the perfect supercell gains nothing that matters in PBEsol, so the rearrangement is the defect's own, and reaches too far for this cell.", "The study goes on without counting those runs of the defect, so none of the numbers below is settled. That leaves no calculated state at a charge of −3, though one there may be stable. It may lie far lower, so any formation energy below may be far too high, and any charge beyond those that were calculated is a guess. As the Fermi level rises through the gap, the defect's charge goes from +1 to −1, then −2. (+1/−1) lies 5.81 eV above the valence-band top and 1.38 eV below the conduction-band bottom. It takes more than one electron at once (negative U), and there the charge 0 lies 0.41 eV higher. (−1/−2) lies 6.72 eV above the valence-band top and 0.47 eV below the conduction-band bottom. A missing state could only deepen the donor level.", "At a charge of +1, it has 6 O at 1.94 Å, where Mg had 6 O at 2.12 Å. At a charge of −1, it has 6 O at 1.92 to 2.11 Å, where Mg had 6 O at 2.12 Å, and 2 B atoms have moved 0.6 to 0.7 Å off their sites. At a charge of −2, with one unpaired electron and 55% of the atoms' spin on one B, it has 6 O at 1.86 to 2.24 Å, where Mg had 6 O at 2.12 Å, and lies 0.3 Å off the site, and 2 B atoms have moved 0.6 to 0.7 Å off their sites.", "Formation energy, not settled: −0.28 eV with the Fermi level in mid-gap (−3.88 eV at the valence-band top and 0.08 eV at the conduction-band bottom), under the conditions of growth that favour the defect most, with chemical potentials, counted from the elements at 0 K, of −1.85 eV for Al and −1.79 eV for Mg, in equilibrium with solid BaB₄O₇ from the Materials Project, solid Mg₂B₂O₅ from the Materials Project, solid B₆O from the Materials Project and solid Ba₆Al₄(B₆O₁₃)(B₆O₁₄)(BO₃)₂. Where the energy is below zero, the defect would form until it had moved the Fermi level.", "At a charge of −1 the defect can capture a hole from the valence-band top, which frees 5.40 eV. Its luminescence isn't settled, since its levels aren't, so these numbers are only for information. The atoms then move, by 6.2 amu^½ Å in mass-weighted distance, and give 2.49 eV to phonons, so the emission peaks at 2.91 eV. Of that relaxation, 0.30 eV is the correction for the cell's size, mostly for the ions' polarisation beyond it. The motion and its forces are only those within the cell. By the forces that set off that motion, the phonons' mean energy is 86 meV, and so the Huang–Rhys factor is 29. That makes the band 1.09 eV wide at half its height in the cold, and 1.13 eV at 300 K. The two states' parabolas cross 0.85 eV up, which is the classical barrier to capture without light. Any error in HSE06's gap passes into these energies. This capture is at the level (0/−1), 5.40 eV above the valence-band top and 1.79 eV below the conduction-band bottom. That isn't among the levels above, since the state at a charge of 0 misses being stable by 0.41 eV where it comes nearest. In that state, with one unpaired electron and 47% of the atoms' spin on one B, it has 6 O at 1.86 to 1.97 Å, where Mg had 6 O at 2.12 Å.", "At a charge of −3 at least one starting structure didn't settle, or rearranged the whole cell, and is left out.", "These further numbers aren't settled. A state at a charge of −3 isn't counted, since the whole cell rearranged. If it is counted, then by r²SCAN's own states, at +1, 0, −1, −2 and −3, (−1/−3) lies 0.97 eV below the conduction-band bottom."], "on_the_method": {"known_error": "Twenty donors' levels were 0.15 eV from measured ones on average, but the seven deeper than 0.1 eV were 0.4 off and the worst 1.4; formation energies were 0.5 eV off for Schottky and Frenkel pairs, nearly all in halides, and a like calculation of neutral oxygen vacancies was 0.8 eV off."}}, "run_times": {"this_property": ["Our DFT code, r²SCAN single point (21 atoms, 50 k-points): 8 s on 4 vCPUs (AMD EPYC).", "Our DFT code, HSE06 single point with band energies (21 atoms, 3×3×3 k-mesh, bands at 2 k-points): 46 s on 16 vCPUs (AMD EPYC).", "Our DFT code, r²SCAN single point with band energies (21 atoms, 80 k-points, bands at 4 k-points): 15 s on 4 vCPUs (AMD EPYC).", "Our DFT code, r²SCAN DFPT Γ-point phonons, permittivity and Born charges with their ground state (21 atoms, 50 k-points, further k-points of its own for the field's response): 28 s on 16 vCPUs (AMD EPYC).", "pydefect, finite-size charge corrections, 20 runs: 2 to 3 s each on 4 vCPUs (AMD EPYC), summing to 51 s.", "Its runs, timed or not, include those on the perfect crystal, and any on an element, but not those behind its hull of competing phases."]}}